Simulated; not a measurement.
{"formula": "Ba4PdGa3", "space_group": "Pmm2", "property": "plasma frequency and Fermi velocity", "method": {"name": "r²SCAN", "program": "The DFT code and BoltzTraP2 26.3.1", "known_error": "In our tests on 28 metals, its plasma frequencies missed the measured ones by 13% in the median and were mostly too high, most of all in the magnets Fe and FeSn, at 1.7 and 2.6 times the measured."}, "notes": ["BoltzTraP2 interpolated the bands from 910 irreducible k-points. The sums over the Fermi surface are at 300 K, without spin–orbit coupling. The plasma frequency is Drude's, unscreened. All electrons are taken to have one mean free path λ, which isn't calculated. Correlations that make electrons heavier are left out.", "These are the figures of the magnetic order that is given, and can change much with that order."], "caution": "The crystal's structure or ground state is in some doubt; see the notes after the results.", "structure": {"cell": {"a": 4.532, "b": 5.201, "c": 11.547}, "sites": [["Ba", "1a", 0, 0, 0], ["Ba", "1b", 0, 0.5, 0.4865], ["Ba", "1c", 0.5, 0, 0.7042], ["Ba", "1d", 0.5, 0.5, 0.2004], ["Pd", "1a", 0, 0, 0.2955], ["Ga", "1b", 0, 0.5, 0.796], ["Ga", "1c", 0.5, 0, 0.3905], ["Ga", "1d", 0.5, 0.5, 0.9025]], "relaxed_in": "r²SCAN", "starting_structure": "a calculated one from the Alexandria database"}, "values": {"plasma_frequency_eV": 2.26, "rms_fermi_velocity_1e5_m_per_s": 2.61, "resistivity_times_mean_free_path_1e-16_ohm_m2": 27.7, "lowest_plasma_frequency_eV": 1.5, "highest_plasma_frequency_eV": 2.9, "resistivity_times_mean_free_path_along_best_axis_1e-16_ohm_m2": 18.9, "resistivity_times_mean_free_path_along_worst_axis_1e-16_ohm_m2": 48.3, "spin_polarisation_of_current_percent": 0}, "ground_state": {"method": "r²SCAN", "program": "dft", "energy_above_hull_meV_per_atom": 37, "magnetic_order": "ferromagnetic", "kind_of_order_is_decided_in_this_method": false}, "notes_on_the_results": {"notes": ["The plasma frequency is 2.90 eV along a, 2.18 along b and 1.50 along c, with a root mean square of 2.26.", "The resistivity times λ is 18.9 × 10⁻¹⁶ Ω m² along a, 29.0 along b and 48.3 along c, with a harmonic mean of 27.7.", "The mean plasma frequency is 1.60 eV for the majority spin and 1.60 eV for the minority spin, which add in squares. In these sums the two spins have 0.57 and 0.42 states per eV and atom, with root-mean-square velocities of 2.43 and 2.83 × 10⁵ m/s. With one relaxation time, the current's spin polarisation is 0%.", "The remaining notes are on the crystal's structure and ground state.", "DFT often gives a metal weak moments that the real one lacks, so this one's may not be real."]}, "run_times": {"this_property": ["r²SCAN single point with band energies, 7 runs (8 atoms, 336 k-points, spin-polarised): from 48 s (bands at 64 k-points) to 81 s (bands at 320 k-points) on 16 vCPUs (AMD EPYC), summing to 7.9 min.", "BoltzTraP2, band interpolation and Boltzmann transport, 4 runs (8 atoms, 10 bands): from 4 s (64 irreducible k-points) to 8 s (910 irreducible k-points) on 4 vCPUs (AMD EPYC), summing to 21 s.", "Together these used 2.1 vCPU-hours."]}}